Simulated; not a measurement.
{"formula": "Sr2GeO4", "space_group": "P2_1/c", "property": "point defect", "of": {"defect": "interstitial O"}, "method": {"name": "DD-RSH-CAM supercell at one k-point, with the atoms relaxed from where r²SCAN left them after a search in PBEsol, and corrected for its size, with r²SCAN's changes of energy in a larger supercell of 252 atoms", "program": "VASP 6.6.1, with our DFT code for the band gap and the permittivities, and pydefect 0.10.1 for the correction", "known_error": "This sort of defect wasn't checked systematically, but donors' levels deeper than 0.1 eV were 0.4 eV from measured ones on average, and anion vacancies' 0.2 eV; those tests had no larger supercell and no relaxation in the hybrid."}, "notes": ["Charges from +2 to −2 were calculated, in a supercell of 112 atoms whose images lie 12.3 Å apart. There, at one mean-value k-point, away from Γ, VASP relaxed 73 defect structures with PBEsol, and then, with r²SCAN, the best at each charge that the defect held. A relaxation stops, often at its first step in the second functional, once it is predicted to gain under 4 meV more in the first or 8 meV in the second, and that gain is counted. One that runs out of steps may have up to 50 meV left. The size correction (after Kumagai and Oba) uses a static permittivity of 11.3 to 13.6 by axis.", "Only its likeliest places were calculated, so a lower one may have been missed.", "The remaining notes are on the crystal's structure and ground state.", "The gap in r²SCAN is typically 20 to 30% too narrow, by our tests."], "caution": "Some of these results are doubtful; see the notes after them.", "values": {"stable_charges": null, "transition_levels": null}, "structure": {"cell": {"a": 5.843, "b": 7.218, "c": 11.095, "beta": 116.92}, "sites": [["Sr", "4e", 0.0193, 0.0028, 0.3002], ["Sr", "4e", 0.2994, 0.6535, 0.571], ["Ge", "4e", 0.347, 0.217, 0.5821], ["O", "4e", 0.1437, 0.1693, 0.1379], ["O", "4e", 0.2653, 0.1709, 0.9253], ["O", "4e", 0.2754, 0.5176, 0.061], ["O", "4e", 0.3268, 0.7472, 0.3081]], "relaxed_in": "r²SCAN", "starting_structure": "a calculated one from the Materials Project"}, "ground_state": {"method": "r²SCAN", "program": "our DFT code", "energy_above_hull_meV_per_atom": 0, "magnetic_order": "none"}, "notes_on_the_results": {"notes": ["VASP then relaxed the perfect cell and five of the defect's structures in DD-RSH-CAM, on the same lattice. The perfect cell's atoms moved by up to 0.05 Å, which gained 1.19 eV, and the defect's structures were given the same moves beforehand. The valence-band top is the perfect cell's highest level, moved by r²SCAN's step from its k-point to the true top. The gap of 7.50 eV is DD-RSH-CAM's by our DFT code on r²SCAN's structure, plus the 0.07 eV by which relaxing widened it at the cell's k-point. DD-RSH-CAM's share of exact exchange falls from 100% at short range to 31% at long range, which is the inverse of the crystal's electronic permittivity, and is half way between at 0.3 Å.", "With r²SCAN, VASP also relaxed the states that are stable or nearly so in a larger supercell, of 252 atoms whose images lie 15.6 Å apart, and corrected them likewise. That changed their energies by +0.08 eV at +2, +0.07 eV at +1, −0.02 eV at 0, 0.00 eV at −1 and +0.02 eV at −2. DD-RSH-CAM wasn't run in that cell, and its energies at those charges are given the same changes.", "Its levels in DD-RSH-CAM aren't settled, since not every run finished soundly.", "Counting from the valence-band top, the study from r²SCAN's energies, in HSE06's gap of 5.5 eV, has (+2/+1) at 0.84 eV; (+1/0) at 1.16 eV; (0/−1) at 2.58 eV; (−1/−2) at 2.71 eV. That puts (+2/+1) 4.68 eV, (+1/0) 4.36 eV, (0/−1) 2.94 eV and (−1/−2) 2.81 eV below HSE06's conduction-band bottom.", "These further numbers aren't settled. By DD-RSH-CAM's own states, at +1, 0, −1 and −2, (+1/0) lies 2.51 eV above the valence-band top, and (0/−2) lies 3.38 eV below the conduction-band bottom.", "Another form of this crystal is 1 meV per atom lower, so this one may be unstable to a distortion that this supercell can't hold."]}, "run_times": {"this_property": ["Our DFT code, r²SCAN DFPT permittivity and Born charges with their ground state (28 atoms, 24 k-points, further k-points of its own for the field's response): 21 s on 16 vCPUs (AMD EPYC).", "Our DFT code, RPA@r²SCAN dielectric matrix at one q-point with its ground state (28 atoms, 2 k-points, 1,741 empty bands, 150 eV screening cutoff): 74 s on 16 vCPUs (Intel Xeon).", "Our DFT code, DD-RSH-CAM single point (28 atoms, 18 k-points): 2.3 min on 16 vCPUs (AMD EPYC).", "Our DFT code, DD-RSH-CAM's screened stand-in single point with band energies (28 atoms, 18 k-points, bands at 7 k-points): 4.9 min on 16 vCPUs (AMD EPYC).", "Our DFT code, r²SCAN single point (28 atoms, 24 k-points): 16 s on 4 vCPUs (AMD EPYC).", "Our DFT code, HSE06 single point with band energies (28 atoms, 18 k-points, bands at 7 k-points): 3.9 min on 16 vCPUs (AMD EPYC).", "Our DFT code, r²SCAN single point with band energies (28 atoms, 48 k-points, bands at 4 k-points): 10 s on 16 vCPUs (AMD EPYC).", "Our DFT code, r²SCAN DFPT Γ-point phonons, permittivity and Born charges with their ground state (28 atoms, 24 k-points, further k-points of its own for the field's response): 3.1 min on 4 vCPUs (Intel Xeon 6975P-C).", "pydefect, finite-size charge corrections, 62 runs: 2 to 3 s each on 4 vCPUs, summing to 2.4 min.", "Its runs, timed or not, include those on the perfect crystal, and the semilocal search for the defect's structures."]}}